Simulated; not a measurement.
{"formula": "Ta4Ir5Zn", "space_group": "P4/mmm", "property": "relaxed structure and formation energy", "method": {"name": "r²SCAN", "program": "dft", "known_error": "On alloys and other crystals with few anions or none in our tests, it missed measured formation enthalpies by 0.05 eV per atom and volumes by 1.5% on average. Its competing phases and elements may have used any of our builds. Put on one zero, their energies agreed within 0.13 meV per atom in nine of ten, but about one magnetic run in fifty ended in another state."}, "notes": ["A learned potential took the relaxation's first steps, and DFT finished it. No distortion of lower symmetry was looked for, except any that an order of spins or orbitals brings, so the crystal may be unstable against one.", "The values with spin–orbit coupling rest on a further run, with no atom moved. All the others leave it out.", "The hull is built from a list of measured and predicted phases of these elements, in the same method. Most of those were relaxed by a learned potential and then loosely by DFT, which in a few left the potential's cell as it was.", "In our tests the cohesive energies of 22 transition metals missed by 0.4 eV per atom on average, and a compound carries its elements' errors in proportion.", "The states at the Fermi level are averaged over about 0.1 eV.", "A label such as Ta1 counts that element's sites, in the structure's order.", "The formation energy is relative to bcc Ta, fcc Ir and hcp Zn.", "Our list of phases has no other structure of this formula, so none was compared."], "structure": {"cell": {"a": 2.894, "c": 18.404}, "sites": [["Ta", "2g", 0, 0, 0.1034], ["Ta", "2g", 0, 0, 0.3113], ["Ir", "1c", 0.5, 0.5, 0], ["Ir", "2h", 0.5, 0.5, 0.2071], ["Ir", "2h", 0.5, 0.5, 0.4088], ["Zn", "1b", 0, 0, 0.5]], "relaxed_in": "r²SCAN", "before_relaxation": {"source": "a calculated one from the Alexandria database", "space_group": "P4/mmm", "cell": {"a": 2.914, "c": 18.583}, "sites": [["Ta", "2g", 0, 0, 0.103], ["Ta", "2g", 0, 0, 0.3099], ["Ir", "1c", 0.5, 0.5, 0], ["Ir", "2h", 0.5, 0.5, 0.2067], ["Ir", "2h", 0.5, 0.5, 0.4071], ["Zn", "1b", 0, 0, 0.5]]}}, "values": {"formation_energy_eV_per_atom": -0.593, "energy_above_hull_meV_per_atom": 54, "cohesive_energy_eV_per_atom": 7.48, "band_gap_eV": 0.0, "states_at_fermi_level_per_eV_per_atom": 0.73, "unenhanced_sommerfeld_coefficient_mJ_per_K2_per_mol_of_atoms": 1.71, "density_g_per_cm3": 18.85, "volume_Å3_per_atom": 15.42, "magnetic_order": "none", "formation_energy_with_spin_orbit_eV_per_atom": -0.593, "band_gap_with_spin_orbit_eV": 0.0, "states_at_fermi_level_with_spin_orbit_per_eV_per_atom": 0.76, "dimensions_of_bonding": 3, "is_polar": false, "nearest_neighbours_Å": {"Ir–Zn": 2.65, "Ta–Ir": 2.72}, "neighbours": {"Ta1": "8 Ir (4 at 2.79 and 4 at 2.80 Å) and 4 Ta at 2.89 Å [cuboctahedron]", "Ta2": "8 Ir (4 at 2.72 and 4 at 2.80 Å) and 4 Ta at 2.89 Å [cuboctahedron]", "Ir1": "8 Ta at 2.79 Å and 4 Ir at 2.89 Å [cuboctahedron]", "Ir2": "8 Ta at 2.80 Å and 4 Ir at 2.89 Å [cuboctahedron]", "Ir3": "4 Zn at 2.65 Å, 4 Ta at 2.72 Å and 4 Ir at 2.89 Å [cuboctahedron]", "Zn": "8 Ir at 2.65 Å and 4 Zn at 2.89 Å [cuboctahedron]"}, "shortest_distances_of_other_pairs_Å": {"Ta–Zn": 3.47}, "lowest_mixture_of_other_formulas": [{"formula": "TaIr", "space_group": "Cmcm", "share_of_atoms": 0.6, "formation_energy_eV_per_atom": -0.652, "structure_is_by_analogy": true}, {"formula": "TaIr2Zn", "space_group": "I4/mmm", "share_of_atoms": 0.4, "formation_energy_eV_per_atom": -0.64, "structure_is_from": "Alexandria"}], "energy_above_that_mixture_meV_per_atom": 54}, "notes_on_the_results": {"notes": ["The TaIr in the mixture lies 11 meV per atom below a measured form, which is in space group Pmma (COD 1523600).", "No lower state came from starting with parallel or opposed spins."]}, "run_times": {"relaxation_and_ground_state": ["The learned potential PET-MAD, first guess at the structure, which DFT may not use (10 atoms): 15 s on 4 vCPUs (AMD EPYC).", "r²SCAN single point, 11 runs: from 7 s (10 atoms, 196 k-points, light settings) to 34 s (20 atoms, 98 k-points, spin-polarised, light settings) on 4 vCPUs (AMD EPYC), summing to 3.4 min.", "r²SCAN relaxation (10 atoms, 242 k-points, 5 steps): 22 s on 4 vCPUs (AMD EPYC).", "r²SCAN relaxation (10 atoms, 576 k-points, 5 steps): 10 s on 16 vCPUs (AMD EPYC).", "r²SCAN single point with band energies (10 atoms, 392 k-points, bands at 171 k-points): 11 s on 16 vCPUs (AMD EPYC).", "r²SCAN single point with density of states (10 atoms, 162 k-points, 1,296-point k-mesh for the density of states): 23 s on 4 vCPUs (AMD EPYC).", "r²SCAN+SOC single point with density of states (10 atoms, 162 k-points, 1,296-point k-mesh for the density of states): 30 s on 16 vCPUs (Intel Xeon).", "Together these used 31 vCPU-minutes."]}}